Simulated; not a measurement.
{"material": "amorphous SiO₂/largely crystalline HfO₂ with an oxide layer of 75% Al and 25% Ge", "family": "dipole layers between amorphous silica and largely crystalline hafnia", "design": {"dopant": "Ge", "codopant": "Al", "share": 75}, "added_cations_1e14_per_cm2": {"Al": 5.44, "Ge": 1.81}, "method": "Learned potentials made this structure. NEP89 quenched the two films, and PET-MAD relaxed them, and then, with every mass set to 25 u, melted the middle of the stack at 5000 K, held it at 3200 K for 4.5 ps, cooled it to 1400 K in 9 ps and then to 100 K, and relaxed it. r²SCAN at 500 eV (PAW, Γ point, dipole correction) then relaxed it for up to 12 steps, towards 0.12 eV/Å. Atoms tagged 0 stayed where the potentials put them, and those tagged 2 moved as one body. The undoped stacks' and crystalline oxides' values were calculated beforehand in the DFT code, with the same PAW files. A threshold shift is the vacuum step of a blank, which is the same stack with a layer of HfO₂, less this stack's.", "check_against_measurements": "This method missed its check: for six elements, differences between mean shifts were 0.32 V off, where 0.25 was allowed and predicting no change gives 0.44. That supports a large change's direction, and not its size. The other quantities are unchecked. Measured with Al alone, in other stacks: +40 mV for each 10¹⁴/cm² (Suarez-Segovia et al., IEEE Electron Device Letters), and +0.12 V for 0.56 nm of its oxide (Zheng et al., IEEE Transactions on Electron Devices, 2022). No measured shift was compared for Ge.", "limits": "There is no silicon channel, gate metal or fixed charge, and the layer was put at the interface by hand. The potentials have no explicit long-range electrostatics. PET-MAD's energies favour large dipoles more than r²SCAN's do, so it probably exaggerates differences between layers. The slab's free faces can set its gap. The melt's height is fixed by an assumed volume for each oxide, which the added thickness mostly repeats.", "note": "This is one small glass. Its step scatters from glass to glass by 0.6 to 1.2 V, depending on the layer, so only the mean of many is a prediction. A state's shares are as the DFT code divides it among the atoms, and another division would give other shares.", "zero_of_the_shifts": "The blank only adds HfO₂ to HfO₂, which should shift nothing, yet its vacuum step lies 0.26 ± 0.05 V from that of the stack with no layer, for an unknown cause. So the zero of these shifts is unsure by about that much, and those from the blank were mostly more negative than the measured ones.", "threshold_shift_of_all_cells_V": {"mean": 0.224, "standard_error": 0.083, "cells": 125, "mean_from_the_stack_with_no_layer": 0.476}, "r2SCAN": {"vacuum_step_hafnia_less_silica_eV": -1.453, "slab_gap_eV": 3.421, "highest_filled_state_shares": {"Si": 0.0, "O": 0.94, "Hf": 0.05, "Al": 0.01, "Ge": 0.0}, "lowest_empty_state_shares": {"Si": 0.0, "O": 0.42, "Hf": 0.58, "Al": 0.0, "Ge": 0.0}, "threshold_shift_V": -0.568, "largest_force_left_eV_per_angstrom": 1.616, "dopants": {"Al": {"effective_coordination_number": 4.32, "oxygen_bond_angstrom": 1.819, "share_of_its_oxygens_on_Si": 0.22, "share_of_its_oxygens_on_Hf": 0.74}, "Ge": {"effective_coordination_number": 3.96, "oxygen_bond_angstrom": 1.766, "share_of_its_oxygens_on_Si": 0.38, "share_of_its_oxygens_on_Hf": 0.38}}, "Si_O_Si_bridges": 43, "oxygens_on_one_Si": 10, "O_O_bonds": 0}, "structure_from_the_learned_potentials": {"cell_angstrom": [10.5, 10.5, 28.0], "elements": "Si O O Si O O Si O O O O O O O O O O O Si Si O Si O O O O Si Si O O Si O O Si Si O Si O Si Si O O O O Si Si O O O O O O O Si Si O O O Si Si Si O O Si O O O Si O O O Si O Hf Hf O Hf O O O Hf O O Hf O O O O O O Hf Hf Hf O O O O Hf O Hf Hf O O Hf Hf O O Hf O Hf Hf O Hf O Hf O Hf O O O O O Hf O O Hf O O O Hf O O O O O O O O O O O Hf O Hf O Al Al O O Al O O O Al Al O Al Ge O O O O O Ge O", "tags": "110110010111001001101111011001000100010100000111100100100011011010001010111222122112212221121211222211121221122221121111221122121121211221221112111111111111111111111", "positions_angstrom": [[5.244, 9.544, 10.748], [3.628, 6.78, 9.46], [6.627, 9.704, 5.152], [9.232, 2.359, 12.095], [8.179, 6.229, 12.076], [6.718, 4.893, 7.345], [4.509, 2.993, 8.058], [5.879, 2.942, 8.927], [7.6, 8.615, 7.443], [8.218, 3.518, 12.714], [5.73, 6.037, 10.992], [6.528, 9.29, 9.834], [5.556, 5.339, 5.008], [1.045, 4.351, 5.669], [4.115, 9.96, 9.675], [8.348, 3.036, 8.009], [1.243, 9.675, 5.282], [7.62, 4.647, 9.927], [1.588, 5.329, 11.751], [0.204, 8.68, 6.059], [4.592, 8.243, 11.488], [6.911, 0.605, 12.864], [2.999, 0.329, 11.825], [0.624, 8.14, 10.25], [4.457, 6.346, 7.128], [7.256, 9.793, 13.906], [4.258, 6.733, 10.945], [7.862, 9.688, 6.228], [9.864, 2.401, 5.972], [1.211, 4.625, 10.328], [4.021, 10.445, 8.168], [7.293, 3.114, 5.56], [2.915, 6.08, 5.035], [0.752, 3.144, 9.756], [3.371, 5.82, 8.19], [4.822, 3.277, 6.479], [7.117, 3.914, 8.589], [8.248, 1.01, 12.05], [1.555, 5.878, 5.924], [7.335, 6.04, 10.69], [3.652, 4.265, 8.608], [3.831, 10.454, 5.048], [1.917, 5.953, 7.506], [3.85, 1.557, 8.258], [6.113, 4.17, 6.007], [1.581, 0.59, 10.979], [7.856, 7.155, 9.644], [0.38, 6.461, 12.031], [5.732, 0.079, 11.894], [1.891, 1.73, 5.901], [5.171, 9.845, 7.186], [1.768, 2.155, 10.564], [8.015, 0.734, 6.717], [0.844, 2.901, 6.405], [9.498, 6.537, 12.953], [9.223, 9.119, 5.55], [2.683, 10.059, 7.332], [0.941, 3.118, 8.019], [0.178, 9.267, 9.222], [7.784, 8.662, 9.059], [2.395, 0.167, 5.846], [3.115, 5.934, 11.789], [9.62, 8.216, 13.166], [8.362, 2.306, 6.538], [1.136, 0.052, 9.501], [4.749, 7.971, 5.129], [0.517, 7.113, 5.667], [4.431, 6.442, 5.514], [9.076, 9.552, 9.445], [0.293, 8.938, 7.666], [9.822, 2.767, 10.587], [5.069, 9.499, 5.587], [0.159, 5.713, 16.948], [3.084, 2.912, 16.589], [4.703, 5.873, 15.275], [3.652, 9.053, 21.172], [4.769, 7.305, 21.461], [6.134, 0.302, 22.934], [7.758, 6.365, 18.011], [3.65, 5.558, 21.173], [4.767, 0.304, 21.459], [9.947, 1.966, 17.375], [7.969, 9.095, 18.357], [7.433, 9.047, 22.562], [3.652, 2.056, 21.171], [10.314, 7.149, 19.274], [8.902, 5.551, 21.173], [6.178, 2.048, 20.975], [8.577, 0.298, 22.984], [3.46, 7.503, 16.048], [9.343, 7.297, 17.424], [2.184, 9.052, 22.566], [0.96, 5.376, 18.816], [3.328, 3.806, 22.985], [4.934, 5.748, 17.264], [5.519, 9.436, 16.544], [8.577, 3.796, 22.983], [4.767, 3.806, 21.459], [8.582, 7.3, 22.99], [7.429, 2.047, 22.56], [3.413, 9.693, 16.176], [0.291, 9.033, 17.457], [1.195, 2.691, 15.403], [2.181, 2.054, 22.561], [6.267, 5.392, 18.808], [0.885, 3.804, 22.935], [8.904, 9.047, 21.172], [1.565, 9.007, 18.996], [2.86, 4.735, 15.496], [10.021, 7.299, 21.464], [10.017, 3.799, 21.46], [0.932, 9.042, 20.982], [7.432, 5.548, 22.562], [9.975, 0.333, 19.314], [6.03, 9.167, 18.603], [3.333, 7.306, 22.992], [0.813, 1.955, 18.909], [7.494, 1.217, 17.579], [4.318, 9.669, 14.255], [5.238, 0.343, 19.273], [6.18, 9.046, 20.978], [6.14, 7.3, 22.935], [0.877, 4.606, 14.951], [3.432, 8.966, 18.091], [6.135, 3.802, 22.933], [2.181, 5.554, 22.565], [10.395, 2.089, 13.167], [0.928, 2.048, 20.977], [5.002, 3.845, 19.405], [9.197, 10.46, 17.438], [6.179, 5.549, 20.977], [2.099, 8.266, 12.911], [0.93, 5.548, 20.979], [10.314, 3.784, 19.405], [2.023, 0.393, 19.165], [3.328, 0.305, 22.984], [8.901, 2.047, 21.169], [8.652, 8.448, 15.926], [0.89, 7.299, 22.94], [0.886, 0.304, 22.934], [2.867, 0.974, 16.745], [5.929, 2.182, 18.663], [5.189, 7.349, 19.161], [10.018, 0.298, 21.46], [2.396, 6.788, 18.783], [8.363, 2.768, 17.166], [0.541, 1.226, 14.546], [4.961, 2.648, 17.023], [1.467, 4.46, 13.094], [8.956, 9.305, 14.461], [6.41, 1.78, 13.852], [5.876, 4.452, 14.48], [9.758, 5.724, 14.293], [5.895, 8.958, 14.826], [3.801, 7.162, 17.815], [0.554, 10.289, 11.971], [0.616, 8.471, 11.967], [7.194, 3.354, 14.172], [7.384, 3.685, 18.343], [1.921, 0.01, 14.57], [9.722, 0.213, 15.223], [5.858, 7.272, 14.595], [2.071, 3.554, 18.168], [2.828, 9.786, 13.219], [8.281, 3.31, 15.531]]}, "structure_after_r2SCAN": {"cell_angstrom": [10.5, 10.5, 28.0], "elements": "Si O O Si O O Si O O O O O O O O O O O Si Si O Si O O O O Si Si O O Si O O Si Si O Si O Si Si O O O O Si Si O O O O O O O Si Si O O O Si Si Si O O Si O O O Si O O O Si O Hf Hf O Hf O O O Hf O O Hf O O O O O O Hf Hf Hf O O O O Hf O Hf Hf O O Hf Hf O O Hf O Hf Hf O Hf O Hf O Hf O O O O O Hf O O Hf O O O Hf O O O O O O O O O O O Hf O Hf O Al Al O O Al O O O Al Al O Al Ge O O O O O Ge O", "tags": "110110010111001001101111011001000100010100000111100100100011011010001010111222122112212221121211222211121221122221121111221122121121211221221112111111111111111111111", "positions_angstrom": [[5.247, 9.584, 10.702], [3.538, 6.794, 9.475], [6.627, 9.704, 5.152], [9.198, 2.406, 12.019], [8.162, 6.209, 11.932], [6.718, 4.893, 7.345], [4.509, 2.993, 8.058], [5.877, 2.944, 8.924], [7.6, 8.615, 7.443], [8.135, 3.501, 12.619], [5.739, 6.108, 10.804], [6.523, 9.201, 9.834], [5.556, 5.339, 5.008], [1.045, 4.351, 5.669], [4.094, 9.904, 9.636], [8.348, 3.036, 8.009], [1.243, 9.675, 5.282], [7.642, 4.627, 9.905], [1.678, 5.266, 11.591], [0.204, 8.68, 6.059], [4.595, 8.292, 11.47], [6.96, 0.552, 12.688], [3.044, 0.262, 11.769], [0.652, 8.248, 10.219], [4.457, 6.346, 7.128], [7.194, 9.539, 13.404], [4.273, 6.78, 10.915], [7.862, 9.688, 6.228], [9.864, 2.401, 5.972], [1.373, 4.649, 10.116], [4.021, 10.445, 8.168], [7.293, 3.114, 5.56], [2.915, 6.08, 5.035], [0.832, 3.153, 9.713], [3.371, 5.82, 8.19], [4.822, 3.277, 6.479], [7.117, 3.914, 8.589], [8.306, 1.01, 11.874], [1.555, 5.878, 5.924], [7.342, 6.053, 10.564], [3.652, 4.265, 8.608], [3.831, 10.454, 5.048], [1.917, 5.953, 7.506], [3.85, 1.557, 8.258], [6.113, 4.17, 6.007], [1.627, 0.64, 11.019], [7.949, 7.134, 9.532], [0.478, 6.372, 11.798], [5.717, 0.273, 11.679], [1.891, 1.73, 5.901], [5.171, 9.845, 7.186], [1.84, 2.193, 10.584], [8.015, 0.734, 6.717], [0.844, 2.901, 6.405], [9.572, 6.416, 12.652], [9.223, 9.119, 5.55], [2.683, 10.059, 7.332], [0.941, 3.118, 8.019], [0.15, 9.345, 9.196], [7.797, 8.66, 9.039], [2.395, 0.167, 5.846], [3.224, 5.877, 11.813], [9.703, 8.079, 12.836], [8.362, 2.306, 6.538], [1.065, 0.14, 9.567], [4.749, 7.971, 5.129], [0.517, 7.113, 5.667], [4.431, 6.442, 5.514], [9.053, 9.6, 9.425], [0.293, 8.938, 7.666], [9.906, 2.84, 10.57], [5.069, 9.499, 5.587], [-0.271, 5.043, 16.341], [2.982, 2.709, 16.283], [4.4, 5.594, 14.647], [3.281, 8.306, 20.426], [4.398, 6.557, 20.715], [5.763, -0.446, 22.187], [7.139, 6.118, 17.359], [3.279, 4.811, 20.426], [4.396, -0.444, 20.712], [10.07, 1.272, 16.771], [7.967, 8.565, 17.822], [7.062, 8.3, 21.816], [3.281, 1.308, 20.424], [9.843, 6.491, 18.57], [8.531, 4.803, 20.427], [5.807, 1.3, 20.229], [8.206, -0.45, 22.237], [3.54, 7.228, 15.423], [8.939, 6.762, 16.724], [1.813, 8.304, 21.819], [0.561, 4.717, 18.122], [2.957, 3.058, 22.239], [4.432, 5.07, 16.64], [5.64, 8.872, 16.227], [8.206, 3.048, 22.236], [4.395, 3.059, 20.712], [8.21, 6.552, 22.243], [7.058, 1.299, 21.813], [3.672, 9.817, 16.076], [-0.081, 8.278, 16.655], [1.458, 2.162, 15.051], [1.81, 1.306, 21.814], [5.846, 4.745, 18.091], [0.514, 3.057, 22.188], [8.532, 8.3, 20.426], [1.114, 8.32, 18.288], [2.511, 4.409, 15.122], [9.65, 6.552, 20.718], [9.646, 3.051, 20.713], [0.561, 8.295, 20.235], [7.061, 4.801, 21.816], [10.024, -0.506, 18.574], [6.077, 8.301, 18.151], [2.962, 6.559, 22.245], [1.028, 1.075, 18.209], [7.62, 0.89, 17.18], [4.551, 9.551, 14.058], [5.144, -0.443, 18.516], [5.809, 8.298, 20.231], [5.769, 6.552, 22.189], [0.523, 3.953, 14.495], [3.012, 8.46, 17.439], [5.764, 3.055, 22.187], [1.81, 4.807, 21.818], [10.269, 2.275, 13.265], [0.557, 1.3, 20.231], [4.605, 3.039, 18.542], [9.074, 9.948, 16.752], [5.808, 4.802, 20.23], [2.182, 8.181, 12.715], [0.558, 4.8, 20.233], [9.693, 3.121, 18.505], [1.944, -0.478, 18.925], [2.956, -0.442, 22.237], [8.53, 1.299, 20.423], [8.132, 8.158, 15.318], [0.519, 6.551, 22.194], [0.515, -0.444, 22.188], [2.413, 0.823, 16.807], [5.781, 1.437, 17.944], [4.736, 6.678, 18.524], [9.646, -0.449, 20.713], [1.93, 6.279, 18.013], [8.688, 2.498, 17.168], [0.63, 0.806, 14.13], [4.651, 1.264, 16.241], [1.477, 4.233, 12.758], [8.804, 9.038, 13.97], [6.666, 1.57, 13.908], [5.885, 4.111, 14.468], [9.722, 5.488, 13.914], [5.996, 8.487, 14.484], [3.43, 6.679, 17.153], [0.61, 10.435, 12.154], [0.694, 8.516, 11.912], [7.336, 3.197, 14.22], [7.086, 3.207, 17.862], [2.186, -0.226, 14.503], [9.774, -0.223, 14.661], [5.694, 6.872, 13.914], [1.898, 3.163, 17.883], [3.081, 9.59, 13.108], [8.609, 3.165, 15.458]]}, "run_times": ["melt and quench of 2 cells with the learned potential PET-MAD, 64 runs (165 atoms): 2,256 to 6,742 s each on 4 vCPUs (AMD EPYC, Intel Xeon).", "r²SCAN relaxation, 128 runs (165 atoms): 96 to 715 s each on 16 vCPUs (AMD EPYC, Intel Xeon).", "HSE06 single point, 4 runs (165 atoms): 383 to 537 s each on 16 vCPUs (AMD EPYC)."]}